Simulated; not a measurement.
{"material": "amorphous SiO₂/largely crystalline HfO₂ with an oxide layer of 75% Ta and 25% Li", "family": "dipole layers between amorphous silica and largely crystalline hafnia", "design": {"dopant": "Li", "codopant": "Ta", "share": 75}, "added_cations_1e14_per_cm2": {"Li": 1.81, "Ta": 5.44}, "method": "Learned potentials made this structure. NEP89 quenched the two films, and PET-MAD relaxed them, and then, with every mass set to 25 u, melted the middle of the stack at 5000 K, held it at 3200 K for 4.5 ps, cooled it to 1400 K in 9 ps and then to 100 K, and relaxed it. r²SCAN at 500 eV (PAW, Γ point, dipole correction) then relaxed it for up to 12 steps, towards 0.12 eV/Å. Atoms tagged 0 stayed where the potentials put them, and those tagged 2 moved as one body. The undoped stacks' and crystalline oxides' values were calculated beforehand in the DFT code, with the same PAW files. A threshold shift is the vacuum step of a blank, which is the same stack with a layer of HfO₂, less this stack's.", "check_against_measurements": "This method missed its check: for six elements, differences between mean shifts were 0.32 V off, where 0.25 was allowed and predicting no change gives 0.44. That supports a large change's direction, and not its size. The other quantities are unchecked. No measured shift was compared for Li.", "limits": "There is no silicon channel, gate metal or fixed charge, and the layer was put at the interface by hand. The potentials have no explicit long-range electrostatics. PET-MAD's energies favour large dipoles more than r²SCAN's do, so it probably exaggerates differences between layers. The slab's free faces can set its gap. The melt's height is fixed by an assumed volume for each oxide, which the added thickness mostly repeats.", "note": "This is one small glass. Its step scatters from glass to glass by 0.6 to 1.2 V, depending on the layer, so only the mean of many is a prediction. A state's shares are as the DFT code divides it among the atoms, and another division would give other shares.", "zero_of_the_shifts": "The blank only adds HfO₂ to HfO₂, which should shift nothing, yet its vacuum step lies 0.26 ± 0.05 V from that of the stack with no layer, for an unknown cause. So the zero of these shifts is unsure by about that much, and those from the blank were mostly more negative than the measured ones.", "threshold_shift_of_all_cells_V": {"mean": -0.517, "standard_error": 0.08, "cells": 126, "mean_from_the_stack_with_no_layer": -0.257}, "r2SCAN": {"vacuum_step_hafnia_less_silica_eV": -1.958, "slab_gap_eV": 4.052, "highest_filled_state_shares": {"Si": 0.01, "O": 0.95, "Hf": 0.02, "Li": 0.0, "Ta": 0.01}, "lowest_empty_state_shares": {"Si": 0.01, "O": 0.38, "Hf": 0.16, "Li": 0.0, "Ta": 0.46}, "threshold_shift_V": 0.163, "largest_force_left_eV_per_angstrom": 1.078, "dopants": {"Li": {"effective_coordination_number": 3.32, "oxygen_bond_angstrom": 1.944, "share_of_its_oxygens_on_Si": 0.43, "share_of_its_oxygens_on_Hf": 0.43}, "Ta": {"effective_coordination_number": 5.01, "oxygen_bond_angstrom": 1.946, "share_of_its_oxygens_on_Si": 0.27, "share_of_its_oxygens_on_Hf": 0.62}}, "Si_O_Si_bridges": 46, "oxygens_on_one_Si": 6, "O_O_bonds": 0}, "structure_from_the_learned_potentials": {"cell_angstrom": [10.5, 10.5, 29.0], "elements": "Si O O Si O O Si O O O O O O O O O O O Si Si O Si O O O O Si Si O O Si O O Si Si O Si O Si Si O O O O Si Si O O O O O O O Si Si O O O Si Si Si O O Si O O O Si O O O Si O O O O Hf O O O O Hf O O O O Hf O O O O O O Hf O Hf O O Hf O O O O Hf Hf Hf Hf Hf O Hf Hf Hf Hf O Hf Hf Hf O Hf O O O O Hf O Hf O O O O O O O O O O Hf O O Hf O Hf O O O O O Li O O Ta O O Ta O Li O O Ta Ta O O O O Ta O Ta O", "tags": "001001101000110110010000100110111011001001111000011011011100100101110101111211211112112222121222212212221121211121221122111221112212122211222112111111111111111111111111", "positions_angstrom": [[9.808, 4.388, 6.034], [6.827, 3.411, 7.828], [9.823, 6.85, 11.931], [0.954, 9.727, 6.482], [6.502, 7.398, 5.486], [4.93, 6.947, 9.932], [3.079, 4.539, 9.249], [2.878, 5.903, 8.39], [8.39, 7.649, 9.836], [0.759, 0.532, 5.496], [5.803, 4.938, 6.038], [9.678, 7.114, 7.49], [5.521, 6.168, 12.434], [4.263, 0.91, 11.496], [9.866, 4.404, 7.649], [2.88, 8.252, 9.225], [9.657, 1.616, 11.928], [4.779, 7.23, 7.323], [6.358, 0.833, 6.47], [8.693, 0.496, 11.226], [8.28, 4.0, 5.64], [10.03, 7.358, 5.926], [0.396, 3.266, 5.542], [7.738, 0.859, 7.368], [6.175, 4.725, 10.195], [0.888, 8.255, 5.8], [6.811, 3.658, 6.232], [9.486, 8.12, 10.938], [2.314, 9.734, 11.242], [4.859, 0.7, 7.186], [0.148, 4.236, 9.032], [1.846, 6.929, 11.46], [5.602, 2.475, 12.939], [3.263, 0.778, 7.62], [5.849, 3.51, 9.146], [3.627, 4.882, 10.78], [3.914, 7.117, 8.666], [10.159, 9.804, 7.504], [5.74, 1.573, 11.58], [6.037, 6.415, 6.681], [4.265, 3.652, 8.647], [10.244, 3.1, 14.371], [6.027, 2.212, 10.109], [1.706, 3.749, 9.022], [5.087, 5.687, 10.951], [0.844, 1.93, 6.347], [7.196, 6.24, 7.84], [6.655, 10.052, 5.489], [10.175, 5.834, 5.36], [1.684, 1.86, 11.255], [0.175, 5.654, 9.826], [2.39, 1.992, 6.91], [0.333, 8.524, 10.121], [2.805, 0.734, 10.808], [7.415, 8.677, 5.883], [8.984, 9.456, 11.738], [9.996, 3.108, 9.986], [3.079, 0.878, 9.218], [9.21, 0.554, 8.015], [8.287, 7.394, 8.258], [0.276, 2.703, 11.37], [6.299, 2.237, 5.625], [8.869, 8.301, 5.239], [1.893, 8.338, 10.517], [10.222, 1.77, 7.546], [4.344, 7.378, 14.532], [7.133, 0.671, 11.8], [5.361, 6.175, 14.113], [7.6, 8.695, 7.525], [8.923, 0.478, 9.616], [2.43, 9.941, 7.15], [0.53, 5.846, 11.416], [2.726, 4.207, 16.412], [6.743, 6.285, 15.057], [5.874, 9.429, 15.94], [6.278, 8.96, 23.75], [6.456, 3.804, 17.555], [1.065, 8.612, 18.406], [2.779, 8.963, 23.752], [6.28, 2.582, 19.091], [7.902, 0.08, 18.034], [7.074, 9.901, 14.323], [8.257, 8.351, 14.395], [4.524, 6.557, 21.748], [7.784, 5.307, 18.091], [2.846, 7.78, 19.923], [4.522, 2.559, 23.324], [9.776, 6.521, 23.709], [1.026, 9.282, 21.939], [2.776, 3.708, 23.761], [7.958, 0.98, 14.947], [6.273, 1.266, 23.695], [6.275, 0.168, 20.091], [2.776, 10.397, 22.218], [1.018, 1.312, 21.739], [6.278, 10.398, 22.222], [4.522, 1.307, 21.738], [9.576, 7.871, 19.631], [9.777, 10.401, 22.225], [9.778, 8.965, 23.756], [9.736, 5.409, 20.002], [4.527, 9.28, 21.933], [8.026, 1.31, 21.742], [4.528, 7.813, 23.328], [9.686, 4.327, 18.011], [8.086, 1.391, 19.61], [1.023, 2.559, 23.329], [9.586, 1.829, 15.744], [6.271, 3.708, 23.752], [0.949, 6.9, 19.667], [6.192, 9.354, 18.152], [7.927, 6.607, 19.655], [8.029, 7.814, 23.329], [2.699, 9.751, 16.541], [6.274, 5.148, 22.228], [2.775, 5.149, 22.234], [4.641, 6.674, 19.638], [6.253, 5.449, 20.196], [1.027, 7.816, 23.334], [9.774, 1.269, 23.699], [4.078, 0.876, 14.81], [9.666, 0.098, 19.972], [6.382, 7.96, 19.672], [9.776, 5.151, 22.235], [8.029, 6.56, 21.747], [9.622, 9.368, 18.219], [0.076, 0.351, 17.082], [2.914, 0.154, 20.06], [8.027, 4.034, 21.942], [8.03, 9.282, 21.936], [1.117, 5.416, 18.243], [2.776, 6.52, 23.705], [3.141, 2.716, 18.934], [2.772, 1.266, 23.69], [1.025, 4.035, 21.947], [6.279, 6.518, 23.699], [2.97, 9.302, 18.548], [0.384, 3.273, 16.764], [4.521, 4.031, 21.936], [8.024, 2.562, 23.329], [9.773, 3.71, 23.761], [4.554, 1.406, 19.649], [9.492, 2.759, 19.292], [1.022, 6.562, 21.751], [10.084, 8.421, 16.189], [4.654, 5.145, 18.114], [2.887, 5.322, 20.063], [2.446, 7.064, 13.846], [0.619, 4.27, 11.96], [5.39, 2.907, 16.154], [0.94, 9.642, 15.63], [4.754, 4.704, 14.354], [9.469, 5.73, 16.176], [8.344, 7.115, 15.852], [4.518, 8.058, 18.052], [0.576, 1.611, 19.903], [5.303, 9.621, 13.411], [2.25, 8.981, 14.276], [4.094, 9.451, 14.836], [4.481, 2.785, 14.489], [2.644, 3.034, 14.082], [8.231, 3.051, 16.946], [7.894, 7.99, 17.53], [1.314, 5.694, 14.365], [2.878, 4.412, 18.245], [4.631, 0.158, 18.123], [1.287, 4.026, 15.012], [0.261, 0.446, 14.586]]}, "structure_after_r2SCAN": {"cell_angstrom": [10.5, 10.5, 29.0], "elements": "Si O O Si O O Si O O O O O O O O O O O Si Si O Si O O O O Si Si O O Si O O Si Si O Si O Si Si O O O O Si Si O O O O O O O Si Si O O O Si Si Si O O Si O O O Si O O O Si O O O O Hf O O O O Hf O O O O Hf O O O O O O Hf O Hf O O Hf O O O O Hf Hf Hf Hf Hf O Hf Hf Hf Hf O Hf Hf Hf O Hf O O O O Hf O Hf O O O O O O O O O O Hf O O Hf O Hf O O O O O Li O O Ta O O Ta O Li O O Ta Ta O O O O Ta O Ta O", "tags": "001001101000110110010000100110111011001001111000011011011100100101110101111211211112112222121222212212221121211121221122111221112212122211222112111111111111111111111111", "positions_angstrom": [[9.808, 4.388, 6.034], [6.827, 3.411, 7.828], [9.924, 6.9, 12.006], [0.954, 9.727, 6.482], [6.502, 7.398, 5.486], [4.946, 6.926, 9.902], [3.044, 4.524, 9.235], [2.878, 5.903, 8.39], [8.394, 7.545, 9.845], [0.759, 0.532, 5.496], [5.803, 4.938, 6.038], [9.678, 7.114, 7.49], [5.686, 6.16, 12.292], [4.09, 1.071, 11.457], [9.866, 4.404, 7.649], [2.894, 8.288, 9.145], [9.297, 1.464, 11.717], [4.779, 7.23, 7.323], [6.358, 0.833, 6.47], [8.48, 0.311, 11.057], [8.28, 4.0, 5.64], [10.03, 7.358, 5.926], [0.396, 3.266, 5.542], [7.738, 0.859, 7.368], [6.199, 4.645, 10.168], [0.888, 8.255, 5.8], [6.811, 3.658, 6.232], [9.505, 8.021, 10.919], [2.327, 9.745, 11.167], [4.859, 0.7, 7.186], [0.099, 4.278, 9.133], [1.981, 7.022, 11.34], [5.714, 2.498, 12.688], [3.263, 0.778, 7.62], [5.837, 3.473, 9.102], [3.645, 4.872, 10.762], [3.914, 7.117, 8.666], [10.159, 9.804, 7.504], [5.637, 1.513, 11.404], [6.037, 6.415, 6.681], [4.265, 3.652, 8.647], [10.303, 2.763, 13.335], [6.006, 2.098, 9.952], [1.661, 3.75, 9.036], [5.127, 5.641, 10.87], [0.844, 1.93, 6.347], [7.196, 6.24, 7.84], [6.655, 10.052, 5.489], [10.175, 5.834, 5.36], [1.397, 1.707, 11.164], [0.247, 5.655, 10.006], [2.39, 1.992, 6.91], [0.304, 8.572, 10.126], [2.652, 0.776, 10.753], [7.415, 8.677, 5.883], [8.769, 9.309, 11.709], [9.885, 3.178, 10.1], [3.039, 0.917, 9.196], [9.21, 0.554, 8.015], [8.287, 7.394, 8.258], [0.033, 2.588, 11.535], [6.299, 2.237, 5.625], [8.869, 8.301, 5.239], [1.894, 8.381, 10.42], [10.222, 1.77, 7.546], [4.437, 7.254, 14.322], [6.895, 0.41, 11.572], [5.381, 6.006, 13.902], [7.6, 8.695, 7.525], [8.821, 0.22, 9.52], [2.43, 9.941, 7.15], [0.726, 5.885, 11.655], [2.663, 4.048, 15.511], [6.681, 5.787, 14.933], [5.978, 9.351, 15.283], [6.364, 8.882, 22.859], [6.55, 3.859, 16.776], [1.131, 8.432, 17.468], [2.866, 8.884, 22.861], [6.41, 2.571, 18.322], [7.985, 0.006, 17.223], [7.091, 9.551, 13.516], [7.912, 7.787, 13.808], [4.61, 6.479, 20.857], [8.059, 5.361, 17.122], [2.893, 7.721, 19.119], [4.609, 2.481, 22.433], [9.862, 6.443, 22.818], [1.112, 9.203, 21.048], [2.862, 3.629, 22.871], [8.012, 0.568, 14.265], [6.36, 1.188, 22.804], [6.359, 0.101, 19.218], [2.863, 10.318, 21.328], [1.105, 1.233, 20.848], [6.364, 10.319, 21.331], [4.608, 1.228, 20.848], [9.717, 7.781, 18.904], [9.864, 10.323, 21.334], [9.864, 8.886, 22.866], [9.841, 5.296, 19.106], [4.613, 9.201, 21.042], [8.113, 1.232, 20.852], [4.614, 7.735, 22.438], [9.812, 4.165, 17.107], [8.17, 1.358, 18.721], [1.11, 2.481, 22.438], [9.607, 1.536, 14.899], [6.357, 3.63, 22.861], [1.052, 6.755, 18.784], [6.274, 9.305, 17.407], [8.033, 6.57, 18.796], [8.115, 7.735, 22.438], [2.64, 9.844, 15.87], [6.361, 5.069, 21.337], [2.861, 5.07, 21.344], [4.703, 6.63, 18.764], [6.372, 5.33, 19.213], [1.113, 7.737, 22.443], [9.86, 1.19, 22.809], [4.111, 0.785, 14.291], [9.746, 0.017, 19.133], [6.425, 7.872, 18.904], [9.862, 5.073, 21.344], [8.116, 6.481, 20.856], [9.663, 9.246, 17.47], [0.044, 0.22, 16.283], [2.963, 0.151, 19.208], [8.113, 3.955, 21.051], [8.116, 9.204, 21.046], [1.195, 5.26, 17.315], [2.863, 6.442, 22.814], [3.224, 2.665, 18.065], [2.858, 1.188, 22.799], [1.112, 3.956, 21.056], [6.366, 6.439, 22.809], [3.011, 9.258, 17.772], [0.359, 3.111, 15.679], [4.608, 3.952, 21.046], [8.111, 2.483, 22.438], [9.86, 3.632, 22.87], [4.664, 1.392, 18.764], [9.677, 2.624, 18.379], [1.108, 6.484, 20.86], [10.029, 8.206, 15.404], [4.68, 5.161, 17.211], [2.912, 5.262, 19.147], [2.772, 7.008, 13.184], [0.745, 4.189, 11.942], [5.266, 2.817, 15.746], [0.953, 9.418, 14.929], [4.604, 4.621, 13.909], [9.669, 5.434, 15.165], [8.432, 6.756, 15.28], [4.567, 8.032, 17.251], [0.705, 1.458, 19.008], [5.179, 9.378, 12.847], [2.339, 8.733, 13.766], [4.154, 9.34, 14.389], [4.363, 2.695, 14.066], [2.601, 2.891, 13.348], [8.247, 2.943, 16.155], [7.998, 7.91, 16.885], [1.436, 5.791, 13.431], [2.968, 4.332, 17.338], [4.694, 0.096, 17.307], [1.218, 3.982, 14.007], [0.31, 0.182, 13.807]]}, "run_times": ["melt and quench of 2 cells with the learned potential PET-MAD, 64 runs (168 atoms): 2,199 to 11,601 s each on 4 vCPUs (AMD EPYC, Intel Xeon).", "r²SCAN relaxation, 127 runs (168 atoms): 124 to 690 s each on 16 vCPUs (AMD EPYC, Intel Xeon).", "HSE06 single point, 4 runs (168 atoms): 436 to 1,161 s each on 16 vCPUs (AMD EPYC, Intel Xeon)."]}